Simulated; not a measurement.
{"formula": "NiPd2Pt", "space_group": "P4/mmm", "property": "Bader charges", "method": {"name": "r²SCAN, with Bader's analysis of the density", "program": "our DFT code", "known_error": "In our tests on over 100 crystals, our DFT code's and VASP's mean charges of an element differed by 0.01 e in the median, and by about 0.3 e at most, in perchlorates, where our DFT code's match a calculation with all the electrons."}, "notes": ["A Bader charge is not an oxidation state: in a salt it's usually smaller, and in an alloy it also counts how the atoms share the space.", "Our own script averages the atoms' charges, and gives any maximum of the density on a bond between two like atoms of a non-metal or metalloid to those atoms.", "Electrons between the atoms, as in an electride, count as an atom's unless the density has a maximum there.", "The values leave out spin–orbit coupling.", "The remaining notes are on the crystal's structure and ground state.", "r²SCAN can give a metal moments that are too large, or that the real one lacks, and can choose the wrong order."], "caution": "The crystal's structure or ground state is in some doubt; see the notes after the results.", "structure": {"cell": {"a": 3.832, "c": 3.836}, "sites": [["Ni", "1a", 0, 0, 0], ["Pd", "2e", 0, 0.5, 0.5], ["Pt", "1c", 0.5, 0.5, 0]], "relaxed_in": "r²SCAN", "starting_structure": "a calculated one from the Alexandria database"}, "values": {"mean_charges_e": {"Ni": 0.43, "Pd": -0.03, "Pt": -0.38}, "mean_basin_volumes_Å3": {"Ni": 10.6, "Pd": 14.4, "Pt": 17.0}}, "ground_state": {"method": "r²SCAN", "program": "our DFT code", "energy_above_hull_meV_per_atom": 55, "magnetic_order": "ferromagnetic"}, "notes_on_the_results": {"notes": ["The remaining notes are on the crystal's structure and ground state.", "The crystal lies 55 meV per atom above another structure of this formula, one built by analogy with a form of CoPd₂Pt, in space group P4mm."]}, "run_times": {"this_property": ["Our DFT code, r²SCAN single point with Bader charges (4 atoms, 3,456 k-points, spin-polarised): 66 s on 4 vCPUs (AMD EPYC)."]}}